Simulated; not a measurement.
{"formula": "LiNiPO4", "space_group": "Pnma", "property": "relaxed structure and ground state", "method": {"name": "r²SCAN+D3", "program": "dft", "in_general": "The crystal is relaxed with density functional theory in a plane-wave PAW code, using r²SCAN+D3, with spin. That is r²SCAN, a meta-GGA functional, with the D3(BJ) correction for dispersion forces. DFT starts from a learned potential's guess (PET-MAD or PET-OMat) where that lies near the starting structure, and from the starting structure too where the guess goes far. A few collinear magnetic orders are tried wherever a moment survives, and the relaxation keeps the starting symmetry unless such an order lowers it. All this is at 0 K, for perfectly ordered crystals, without zero-point energy, spin–orbit coupling or a Hubbard U. D3 adds an attraction between pairs of atoms, whose strength goes by their elements and their numbers of neighbours. It is used with Becke–Johnson damping and without its three-body term. D4 has one, but its pair terms differ too, since they depend on charges and have other fitted numbers. In the binding between layers, chains or molecules, that difference outweighed the triples in about half of 38 crystals that we compared. For some elements the pairs' strength can change abruptly with the number of neighbours, which put steps of up to 75 meV per atom in the energies of their measured crystals as we scaled the cells. Such steps turned up with Cr, Mn, Fe, Co, Ni, Ge, Mo, Tc, Ru, Pd, In, Sn, W, Re, Tl and Pb, though seldom with some of them."}, "notes": ["The dispersion term of r²SCAN+D3 can change abruptly with an atom's number of neighbours. As we scaled measured crystals' cells, this put steps of up to 15 meV per atom in the energies of some with Ni. We didn't check this crystal or its elements' references for such a step. One could make its cell and energy wrong."], "structure": {"cell": {"a": 9.959, "b": 5.814, "c": 4.652}, "sites": [["Li", "4a", 0, 0, 0], ["Ni", "4c", 0.2258, 0.25, 0.4839], ["P", "4c", 0.4067, 0.25, 0.9174], ["O", "4c", 0.0505, 0.25, 0.7046], ["O", "4c", 0.4027, 0.25, 0.2441], ["O", "8d", 0.1655, 0.5404, 0.2754]], "relaxed_in": "r²SCAN+D3", "starting_structure": "a measured one from the Crystallography Open Database", "before_relaxation": {"space_group": "Pnma", "cell": {"a": 10.032, "b": 5.854, "c": 4.677}, "sites": [["Li", "4a", 0, 0, 0], ["Ni", "4c", 0.2244, 0.25, 0.4825], ["P", "4c", 0.4057, 0.25, 0.9167], ["O", "4c", 0.0508, 0.25, 0.6978], ["O", "4c", 0.3992, 0.25, 0.2427], ["O", "8d", 0.1668, 0.5439, 0.2783]]}}, "values": {"volume_Å3_per_atom": 9.62, "density_g_per_cm3": 3.96, "formation_energy_eV_per_atom": -2.2, "band_gap_eV": 2.97, "least_direct_gap_eV": 3.05, "magnetic_order": "antiferromagnetic", "net_spin_moment_μB_per_formula_unit": 0.0, "largest_atomic_spin_moment_μB": 1.67}, "measured": ["Measured at an unlisted temperature: a = 10.032 Å, b = 5.854 Å and c = 4.677 Å (Abrahams and Easson, Acta Crystallographica C, 1993; COD 2001689). The relaxed volume is 1.9% smaller. In the measured cell, the relaxed fractional coordinates put every atom within 0.04 Å of its measured place."], "notes_on_the_results": {"notes": ["Relaxed LiNiPO₄: space group Pnma, 28 atoms in the primitive cell, 9.62 Å³ per atom, 3.96 g/cm³", "Neighbours: Li has 6 O (2 at 2.06, 2 at 2.10 and 2 at 2.11 Å) [LiO₆ octahedron, angles 73 to 107°]. Ni has 6 O at 2.03 to 2.12 Å [NiO₆ octahedron, angles 70 to 112°]. P has 4 O (1 at 1.52, 1 at 1.54 and 2 at 1.56 Å). O1 has 1 P at 1.54 Å, 1 Ni at 2.03 Å and 2 Li at 2.06 Å. O2 has 1 P at 1.52 Å, 1 Ni at 2.08 Å and 2 Li at 2.11 Å. O3 has 1 P at 1.56 Å, 2 Ni at 2.04 and 2.12 Å and 1 Li at 2.10 Å. The shortest Li–Li distance is 2.91 Å, Li–Ni 3.09 Å and Ni–Ni 3.75 Å.", "Formation energy: −2.200 eV per atom, from bcc Li (space group Im-3m), ferromagnetic fcc Ni (space group Fm-3m), black P (space group Cmce; measured enthalpies usually start from red P or else from white P, which lies higher) and O₂ molecules.", "Magnetism: antiferromagnetic, with no net moment. Spins are opposed in all of the Ni–Ni pairs at 3.75 Å and in none at 4.65 Å. The spins form alternating (010) layers, 2.9 Å apart. The moments within atomic spheres, whose radii are about 0.4 of each atom's shortest bond and so grow with it, are Ni ±1.67, O1 ±0.04, O2 ±0.03 μB.", "This is the lowest state found from 15 collinear starts. On the structure relaxed from parallel spins, rougher runs with fewer k-points give the states these energies in meV per Ni, by the share of Ni–Ni pairs that are opposed: this order (all at 3.75 Å, none at 4.65 Å and none at 5.44 Å), −13.6; half at 3.75 Å, none at 4.65 Å and none at 5.44 Å, −10.6; half at 3.75 Å, all at 4.65 Å and all at 5.44 Å, −10.4; half at 3.75 Å, none at 4.65 Å and half at 5.44 Å, −10.3; parallel, 0. With each relaxed and with the full k-points, this state lies 13.9 meV per Ni below parallel spins. The list leaves out further states, from −10.1 up.", "Band gap (r²SCAN+D3): 2.97 eV, indirect, from Γ to the zone-boundary point k = (0, 0.5, 0.5). The least direct gap is 3.05 eV, at the zone-boundary point k = (0, 0.5, 0.5). Here k is in the reciprocal axes of the conventional cell."]}, "run_times": {"this_calculation": ["The learned potential PET-OMat, first guess at the structure, which DFT may not use (28 atoms): 10 s on 4 vCPUs (AMD EPYC).", "r²SCAN+D3 single point, 11 runs (28 atoms): from 7 s (24 k-points, light settings) to 20 s (36 k-points, spin-polarised) on 4 vCPUs, summing to 2.5 min.", "r²SCAN+D3 single point, 11 runs (spin-polarised): from 7 s (56 atoms, 15 k-points, light settings) to 29 s (28 atoms, 144 k-points) on 16 vCPUs, summing to 2.3 min.", "r²SCAN+D3 relaxation, 2 runs (28 atoms, spin-polarised): 9 s (36 k-points, 7 steps) and 47 s (144 k-points, 6 steps) on 16 vCPUs.", "r²SCAN+D3 single point with band energies, 2 runs (28 atoms, 144 k-points, spin-polarised): 22 s (bands at 19 k-points) and 68 s (bands at 72 k-points) on 16 vCPUs.", "s-dftd3, D3 dispersion energies at several volumes (28 atoms): 1 s on 4 vCPUs (AMD EPYC).", "Together these used 87 vCPU-minutes."]}}